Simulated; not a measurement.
{"formula": "LaRh5Si2", "space_group": "Immm", "property": "surface energy and work function", "of": {"face": "(1 0 3)", "termination": "Si, with 2 Rh at 0.63 Å beneath it as cut"}, "method": {"name": "r²SCAN on a slab", "program": "dft", "known_error": "In our r²SCAN tests, work functions were 0.2 eV too low on average and up to 0.7 (37 faces of 16 crystals), and five elements' mean surface energies within 21% of measurement; compounds' are untested."}, "notes": ["The surface stress is rough: in our test on one face of a metal, it went from 0.8 to 1.9 N/m with the mesh and the thickness.", "The cut breaks 15.6 Rh–Rh (2.78 to 2.95 Å), 11.7 Rh–Si (2.29 to 2.50 Å), 7.8 La–Rh (3.16 Å), 3.9 La–Si (3.29 Å) and 2.0 La–La (3.89 Å) bonds per nm², for the two new faces together.", "The slab is bare and stoichiometric. A learned potential (PET-OMat) chose its cut and starting positions, from which r²SCAN relaxed it. A reconstruction may have been missed, and no other thickness was tried."], "values": {"surface_energy_J_per_m2": 1.66, "work_function_eV": 4.27, "tensile_surface_stress_averaged_over_directions_N_per_m": 1.5, "outer_atoms_move_out_from_slab_middle_A": {"Si": -0.17}}, "structure": {"cell": {"a": 3.885, "b": 6.691, "c": 9.887}, "sites": [["La", "2a", 0, 0, 0], ["Rh", "2d", 0.5, 0, 0.5], ["Rh", "8l", 0, 0.1997, 0.3509], ["Si", "4j", 0.5, 0, 0.268]], "relaxed_in": "r²SCAN", "starting_structure": "a calculated one from the Alexandria database", "slab": {"atoms": 40, "thickness_A": 12.6, "surface_cell": {"a": 6.69, "b": 8.34, "gamma": 113.6}}}, "ground_state": {"method": "r²SCAN", "program": "dft", "energy_above_hull_meV_per_atom": 17, "magnetic_order": "none"}, "run_times": {"this_property": ["The learned potential PET-OMat, first guess at the structure, which DFT may not use (8 atoms): 9 s on 4 vCPUs (Intel Xeon).", "The learned potential PET-OMat, screening and relaxations of candidate slabs, 3 runs (at most 112 atoms): from 31 s (1 face) to 3.5 min (14 faces) on 16 vCPUs, summing to 4.7 min.", "r²SCAN relaxation in a fixed cell, 4 runs (cell with vacuum): from 53 s (40 atoms, 36 k-points, 6 steps) to 2.1 min (48 atoms, 30 k-points, 6 steps) on 16 vCPUs, summing to 6.5 min.", "r²SCAN single point, 8 runs: from 26 s (8 atoms, 2,106 k-points) to 3.0 min (48 atoms, 63 k-points, cell with vacuum) on 16 vCPUs, summing to 13 min.", "Together these used 6.4 vCPU-hours.", "These runs were for 4 cuts of its faces together."]}}